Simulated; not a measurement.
{"formula": "Ta6Fe5Ni", "space_group": "Immm", "property": "magnetic ground state among collinear orders", "method": {"name": "r²SCAN", "program": "dft", "known_error": "On metals of V to Ni other than oxides and halides in our tests, it told rightly whether a magnet has a net moment or is an antiferromagnet in 82 of 96, made strong magnets' net moments 14% too large on average, and gave moments to 13 of 22 that have no magnetic order. Its competing phases and elements may have used any of our builds. Put on one zero, their energies agreed within 0.13 meV per atom in nine of ten, but about one magnetic run in fifty ended in another state."}, "notes": ["The moments are spins alone, and a site's is that within a sphere whose radius is about 0.4 of its atom's shortest bond.", "A label such as Ta1 counts that element's sites, in the structure's order.", "The values with spin–orbit coupling rest on a further run, with no atom moved and the spins started along c. All the others leave it out.", "The polarisation is averaged over about 0.1 eV.", "Moments that are too large can reverse the polarisation's sign, as they do in iron.", "r²SCAN puts the magnetic metals Cr, Fe and Co too low in energy beside many of their compounds, so one that has been made can seem unstable, most of all where that element is among its competing phases.", "In our tests r²SCAN made most magnetic metals' net moments too large, a few by over half. A weak moment can be several times too large, and even a large one may not be real."], "caution": "Some of these results are doubtful; see the notes after them.", "values": {"magnetic_order": "ferrimagnetic", "kind_of_order_is_decided_in_this_method": true, "net_moment_μB_per_formula_unit": 4.54, "magnetisation_T": 0.31, "site_moments_μB": {"Ta1": -0.31, "Ta2": -0.28, "Fe1": 1.62, "Fe2": 1.69, "Fe3": 1.67, "Ni": -0.47}, "spin_polarisation_at_fermi_level_percent": 54, "with_spin_orbit": {"sizes_of_spin_moments_μB": {"Ta": 0.29, "Fe": 1.68, "Ni": 0.48}, "net_spin_moment_μB_per_formula_unit": 4.57}, "without_it_on_the_same_k_points": {"sizes_of_spin_moments_μB": {"Ta": 0.3, "Fe": 1.67, "Ni": 0.49}, "net_spin_moment_μB_per_formula_unit": 4.48}, "list_of_orders": [{"order": "parallel spins on Fe1, Fe2 and Fe3 with Ni opposed", "energy_meV_per_magnetic_atom": 0}, {"order": "spins opposed in half of the Fe1–Fe2 pairs at 3.06 Å, none of the Fe2–Fe3 pairs at 3.07 Å and all of the Fe3–Fe3 pairs at 4.26 Å", "energy_meV_per_magnetic_atom": 15.0}, {"order": "spins opposed in none of the Fe1–Fe2 pairs at 3.06 Å, half of the Fe2–Fe3 pairs at 3.07 Å and none of the Fe3–Fe3 pairs at 4.26 Å", "energy_meV_per_magnetic_atom": 18.6}, {"order": "spins opposed in all of the Fe1–Fe2 pairs at 3.06 Å, none of the Fe2–Fe3 pairs at 3.07 Å and none of the Fe3–Fe3 pairs at 4.26 Å", "energy_meV_per_magnetic_atom": 48}]}, "structure": {"cell": {"a": 4.335, "b": 6.128, "c": 13.001}, "sites": [["Ta", "4g", 0, 0.2479, 0], ["Ta", "8l", 0, 0.2506, 0.3325], ["Fe", "2b", 0, 0.5, 0.5], ["Fe", "4i", 0, 0, 0.1663], ["Fe", "4j", 0.5, 0, 0.3358], ["Ni", "2c", 0.5, 0.5, 0]], "relaxed_in": "r²SCAN", "starting_structure": "a calculated one from the Alexandria database"}, "ground_state": {"method": "r²SCAN", "program": "dft", "energy_above_hull_meV_per_atom": 86}, "notes_on_the_results": {"notes": ["By their coarse meshes of k-points, the list's energies can be several meV off.", "This is the lowest state found from 30 collinear starts. The list's distances and energies, per Fe, are from rougher runs with fewer k-points, on the structure relaxed from parallel spins. With the two compared states relaxed and with the full k-points, the best other state whose large spins aren't parallel lies 11.1 meV per Fe higher. The list leaves out further states, from +18.8 up."]}}